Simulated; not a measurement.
{"formula": "K3H2Br3", "space_group": "C2/m", "property": "electric field gradients and quadrupole couplings", "method": {"name": "r²SCAN+rVV10", "program": "dft", "known_error": "In our tests on 74 crystals, 83 quadrupole couplings of various elements lay typically 10% from the measured ones, and within 25% four times in five, though small ones can be far off."}, "notes": ["The gradients are for atoms at rest. Vzz is the tensor's principal value of largest size. A coupling is the size of eQVzz/h, for the isotope's tabulated quadrupole moment Q (Stone, IAEA, INDC(NDS)-0833, 2021). A site's number counts its element's sites in the structure's order.", "Our tests had no ²H.", "The remaining notes are on the crystal's structure and ground state.", "The gap in r²SCAN+rVV10 is typically 20 to 30% too narrow, by our tests."], "caution": "Some of these results are doubtful; see the notes after them.", "structure": {"cell": {"a": 6.512, "b": 6.486, "c": 11.949, "beta": 101.75}, "sites": [["K", "2a", 0, 0, 0], ["K", "4i", 0.3943, 0, 0.7222], ["H", "4i", 0.4461, 0, 0.4815], ["Br", "2b", 0, 0.5, 0], ["Br", "4i", 0.1034, 0, 0.2806]], "relaxed_in": "r²SCAN+rVV10", "starting_structure": "a calculated one from the Alexandria database"}, "values": {"sites": {"K1": {"Vzz_1e21_V_per_m2": 0.061, "asymmetry": 0.83, "isotope": "39K", "quadrupole_coupling_size_MHz": 0.09, "highest_NQR_line_MHz": 0.05}, "K2": {"Vzz_1e21_V_per_m2": 1.4, "asymmetry": 0.06, "isotope": "39K", "quadrupole_coupling_size_MHz": 2.05, "highest_NQR_line_MHz": 1.02}, "H": {"Vzz_1e21_V_per_m2": 3.01, "asymmetry": 0.05, "isotope": "2H", "quadrupole_coupling_size_MHz": 0.208, "highest_NQR_line_MHz": 0.159}, "Br1": {"Vzz_1e21_V_per_m2": 0.45, "asymmetry": 0.4, "Vzz_axis": "towards a neighbouring K", "isotope": "79Br", "quadrupole_coupling_size_MHz": 3.36, "highest_NQR_line_MHz": 1.72}, "Br2": {"Vzz_1e21_V_per_m2": -0.81, "asymmetry": 0.05, "Vzz_axis": "at 29° to the line to its nearest atom, an H", "isotope": "79Br", "quadrupole_coupling_size_MHz": 6.06, "highest_NQR_line_MHz": 3.03}}}, "ground_state": {"method": "r²SCAN+rVV10", "program": "dft", "energy_above_hull_meV_per_atom": 40, "magnetic_order": "none"}, "notes_on_the_results": {"notes": ["By Löwdin's projections, Br1's p orbital along the axis of Vzz holds 1.93 electrons, and the two across it 1.93 each on average; Br2's p orbital along the axis of Vzz holds 1.94 electrons, and the two across it 1.93 each on average. These counts move charge from anions to cations, so they compare only between sites with like neighbours, and to about 0.03 electron. In our tests an imbalance of under 0.2 electron followed the gradient poorly.", "Where the asymmetry is near 1, Vzz's sign and axis say little.", "The remaining notes are on the crystal's structure and ground state.", "The crystal's relaxation began in space group P-1 with 8 atoms in the primitive cell, and ended within 0.03 Å of the higher symmetry of space group C2/m."]}, "run_times": {"this_property": ["r²SCAN+rVV10 single point with electric field gradients (8 atoms, 168 k-points): 9 s on 16 vCPUs (Intel Xeon).", "r²SCAN+rVV10 single point (8 atoms, 168 k-points): 10 s on 16 vCPUs (Intel Xeon).", "Together these used 5.1 vCPU-minutes."]}}